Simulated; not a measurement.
{"formula": "NaBa3Y3Si6O20", "space_group": "Ama2", "property": "effective masses", "method": {"name": "r²SCAN without spin–orbit coupling or phonons, as the bare bands' conductivity masses, averaged over each edge's carriers at 300 K", "program": "The DFT code and BoltzTraP2 26.3.1", "known_error": "We have no test on bands as narrow as its holes', whose masses depend strongly on the functional, and whose real carriers often hop as small polarons, while in our tests the electrons' masses of 12 semiconductors were 8% off HSE06's."}, "notes": ["A carrier's mass is the harmonic mean over directions.", "The distance to the next band is the least at one k-point, among the states within 0.1 eV of the edge.", "A density-of-states mass gives the effective density of states at 300 K, and can lie under the conductivity mass where a band isn't parabolic.", "Coordinates of k are in the reciprocal axes of the conventional cell.", "The remaining notes are on the crystal's structure and ground state.", "The gap in r²SCAN is typically 20 to 30% too narrow, by our tests."], "values": {"electron_mass_mₑ": 0.53, "electron_masses_by_direction_mₑ": {"along c": 0.51, "along b": 0.52, "along a": 0.56}, "electron_density_of_states_mass_mₑ": 0.52, "effective_density_of_conduction_states_at_300_K_per_cm3": 9.4e+18, "conduction_bottom_at": "Γ", "distance_to_the_next_conduction_band_eV": 0.35, "hole_mass_mₑ": 17, "hole_masses_by_direction_mₑ": {"along c": 8.5, "along a": 32, "along b": 40}, "hole_density_of_states_mass_mₑ": 10, "effective_density_of_valence_states_at_300_K_per_cm3": 8.4e+20, "valence_top_at": "near k = (0, 0, 0.44)", "distance_to_the_next_valence_band_eV": 0.0}, "structure": {"cell": {"a": 14.692, "b": 23.703, "c": 5.516}, "sites": [["Na", "4b", 0.25, 0.1113, -0.003], ["Ba", "4b", 0.25, 0.4199, 0.0658], ["Ba", "8c", 0.1135, 0.2567, 0.0655], ["Y", "4a", 0, 0, 0.6379], ["Y", "8c", 0.0305, 0.3905, 0.6417], ["Si", "4b", 0.25, 0.1894, 0.5463], ["Si", "4b", 0.25, 0.3214, 0.5949], ["Si", "8c", 0.0565, 0.1495, 0.6019], ["Si", "8c", 0.1384, 0.0003, 0.0762], ["O", "4b", 0.25, 0.0118, 0.0765], ["O", "4b", 0.25, 0.1895, 0.2596], ["O", "4b", 0.25, 0.2524, 0.6741], ["O", "4b", 0.25, 0.3235, 0.304], ["O", "8c", 0.0009, 0.3299, 0.3355], ["O", "8c", 0.0309, 0.1879, 0.3674], ["O", "8c", 0.0351, 0.0866, 0.5076], ["O", "8c", 0.0869, 0.0568, 0.9928], ["O", "8c", 0.1066, 0.4738, 0.8332], ["O", "8c", 0.1122, 0.4522, 0.3743], ["O", "8c", 0.1614, 0.3472, 0.732], ["O", "8c", 0.1646, 0.1575, 0.6779]], "relaxed_in": "r²SCAN", "starting_structure": "a calculated one from the Materials Project"}, "ground_state": {"method": "r²SCAN", "program": "dft", "energy_above_hull_meV_per_atom": 0, "magnetic_order": "none"}, "run_times": {"this_property": ["r²SCAN single point with band energies, 6 runs (66 atoms, 10 k-points): from 29 s (bands at 20 k-points) to 9.8 min (bands at 320 k-points) on 16 vCPUs, summing to 24 min.", "BoltzTraP2, band interpolation and Boltzmann transport (66 atoms, 22 bands, 233 irreducible k-points): 12 s on 4 vCPUs (AMD EPYC).", "Together these used 6.3 vCPU-hours."]}}